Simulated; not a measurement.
{"formula": "CaCo(SeO4)2", "space_group": "R-3", "property": "effective masses", "method": {"name": "r²SCAN+U without spin–orbit coupling or phonons, as the bare bands' conductivity masses, averaged over each edge's carriers at 300 K", "program": "The DFT code and BoltzTraP2 26.3.1"}, "notes": ["A carrier's mass is the harmonic mean over directions.", "The distance to the next band is the least at one k-point, among the states within 0.1 eV of the edge.", "A density-of-states mass is that of one band with both spins which would hold as many carriers.", "The moments are held in their order, which a real crystal may have lost at 300 K. Another order, even of nearly the same energy, can halve or double a heavy mass.", "Values are capped at 50 mₑ. A heavier mass is only rough, and the interpolation's noise can make it far too light.", "These masses can depend strongly on the U, and with the same U two codes differed by a quarter in one of our tests. Real carriers in such a crystal may hop as small polarons, which are left out.", "Coordinates of k are in the reciprocal axes of the conventional cell.", "The remaining notes are on the crystal's structure and ground state.", "In our tests on oxides, the gap in r²SCAN with a U missed measured ones by 0.5 eV on average, and was about as often too wide as too narrow.", "r²SCAN+U can choose the wrong magnetic order, or give one to a crystal that really has none."], "caution": "Some of these results are doubtful; see the notes after them.", "values": {"electron_mass_mₑ": 0.5, "electron_masses_by_direction_mₑ": {"in the ab plane": 0.46, "along c": 0.58}, "electron_density_of_states_mass_mₑ": 0.31, "effective_density_of_conduction_states_at_300_K_per_cm3": 4.4e+18, "conduction_bottom_at": "Γ", "distance_to_the_next_conduction_band_of_its_spin_eV": 0.51, "distance_to_the_conduction_bottom_of_the_other_spin_eV": 0.09, "hole_mass_mₑ": 5.3, "hole_masses_by_direction_mₑ": {"in the ab plane": 3.6, "along c": "over 50"}, "hole_density_of_states_mass_mₑ": 8.9, "effective_density_of_valence_states_at_300_K_per_cm3": 6.6e+20, "valence_top_at": "zone-boundary point k = (0, 0.5, 1)", "distance_to_the_next_valence_band_of_its_spin_eV": 0.11, "distance_to_the_valence_top_of_the_other_spin_eV": 0.29}, "structure": {"cell": {"a": 4.906, "c": 21.037}, "sites": [["Ca", "3a", 0, 0, 0], ["Co", "3b", 0, 0, 0.5], ["Se", "6c", 0, 0, 0.2476], ["O", "6c", 0, 0, 0.3258], ["O", "18f", 0.009, 0.3277, 0.7742]], "relaxed_in": "r²SCAN+U (U = 2.3 eV on Co)", "starting_structure": "a calculated one from the Alexandria database"}, "ground_state": {"method": "r²SCAN+U", "program": "dft", "energy_above_hull_meV_per_atom": 94, "magnetic_order": "ferromagnetic", "kind_of_order_is_decided_in_this_method": false}, "notes_on_the_results": {"notes": ["Holes, whose edge lies at the zone-boundary point k = (0, 0.5, 1): 3.61 mₑ in the ab plane and 83 along c, with a harmonic mean of 5.30. Their density-of-states mass, that of one band with both spins which would hold as many carriers as all their valleys do, is 8.85 mₑ. At the edge's own wavevector, the next band of its spin lies 0.31 eV lower. Among the states within 0.1 eV of the edge, that vertical distance falls to about 0.11 eV. The other spin's edge lies about 0.29 eV lower.", "The remaining notes are on the crystal's structure and ground state.", "The magnetic order is undecided, since the lowest states are too close to rank with confidence."], "on_the_method": {"known_error": "We have no test on magnets or on bands as narrow as its holes', whose masses depend strongly on the functional and the U, and whose real carriers often hop as small polarons."}}, "run_times": {"this_property": ["r²SCAN+U single point with band energies, 6 runs (12 atoms, 256 k-points, spin-polarised): from 7 s (bands at 27 k-points) to 18 s (bands at 299 k-points) on 16 vCPUs (AMD EPYC), summing to 74 s.", "BoltzTraP2, band interpolation and Boltzmann transport (12 atoms, 6 bands, 466 irreducible k-points): 26 s on 4 vCPUs (AMD EPYC).", "Together these used 21 vCPU-minutes."]}}